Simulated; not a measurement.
{"formula": "Na4PrEr3S8", "space_group": "R-3m", "property": "refractive index and optical absorption", "method": {"name": "r²SCAN by independent particles, moved to HSE06's gap, without excitons, local fields, phonons or spin–orbit coupling", "program": "our DFT code", "known_error": "We have no test with 4f electrons held in the core, and in our tests on 54 other crystals with direct gaps over 1.2 eV, it missed the refractive index measured below the gap by 3% on average."}, "notes": ["The 4f electrons of Pr and Er are held in the core, so every transition from or to them is missing, and the real crystal can absorb light below these onsets.", "The onsets share the error of HSE06's gap. In our tests on six semiconductors with 4f electrons in the core, HSE06's gap was narrower than the measured one, mostly an edge of absorption, by 0.35 eV on average and by up to 0.6.", "The remaining notes are on the crystal's structure and ground state.", "Pr and Er are calculated as trivalent, with their 4f electrons held in the core, so those moments and levels are left out. Their PAW files are pslibrary's, regenerated with an added f projector that was set by agreement with VASP.", "The gap in r²SCAN is usually too narrow, but the 4f levels that are left out, above all Pr's and Tb's, can really lie inside a wide gap, and make the real one narrower still."], "values": {"refractive_index_at_long_wavelengths": 2.22, "electronic_permittivity": 4.94, "refractive_index_at_589_nm": 2.33, "refractive_index_at_589_nm_by_polarisation": {"across c": 2.38, "along c": 2.23}, "birefringence_at_long_wavelengths": 0.119, "birefringence_at_589_nm": 0.148, "abbe_number": 15, "onset_of_direct_absorption_at_1_per_μm_eV": 3.81, "onset_above_band_gap_eV": 0.65, "onset_of_direct_absorption_at_10_per_μm_eV": 3.98, "direct_absorption_at_589_nm_per_μm": 0, "efficiency_of_an_ideal_solar_cell_0.5_μm_thick_by_direct_absorption_percent": 0.9}, "structure": {"cell": {"a": 7.981, "c": 19.873}, "sites": [["Na", "3a", 0, 0, 0], ["Na", "9e", 0.5, 0, 0], ["Pr", "3b", 0, 0, 0.5], ["Er", "9d", 0.5, 0, 0.5], ["S", "6c", 0, 0, 0.2416], ["S", "18h", 0.1608, 0.8392, 0.09]], "relaxed_in": "r²SCAN", "starting_structure": "a calculated one from the Alexandria database"}, "ground_state": {"method": "r²SCAN", "program": "our DFT code", "energy_above_hull_meV_per_atom": 10, "magnetic_order_without_4f_moments": "none"}, "notes_on_the_results": {"notes": ["Every transition is moved up by 0.54 eV, which makes the least direct gap 3.16 eV, as in HSE06. That is also its band gap. The calculated cell is nearly 4 copies of a smaller one, whose bands it folds together, so the least direct gap here may be an indirect gap of that smaller cell.", "The transition across r²SCAN's least direct gap, at Γ in this cell's folded zone, is weak: its Kane energy 2|p|²/m is 0.05 eV, as a mean over polarisations (0.08 across c and 0.01 along c). Several states lie at each end, and the Kane energy is summed over those at one end. The first transition at that point whose mean Kane energy is 1 eV or more lies 0.72 eV higher.", "Direct absorption that is under 1 per μm, but can still matter in a thick piece, begins at the least direct gap of 3.16 eV.", "Some polarisation reaches 1 per μm at 3.71 eV, and at 3.87 eV all of them do, a spread of 0.16 eV. By axis, it is first reached at 3.71 eV across c and 3.87 eV along c.", "Up to 10 eV, the mean ε₂, smoothed by 0.1 eV, has peaks of 7.5 at 4.6 eV and 9.5 at 7.3 eV.", "Sunlight (AM1.5G) offers 1.2 mA/cm² above the band gap of 3.16 eV, of which a film 500 nm thick on a mirror, with no reflection at its front, absorbs 0.3. With only the radiative loss of a perfect absorber with that gap, a film's efficiency would be 0.9%."]}, "run_times": {"this_property": ["Our DFT code, HSE06 single point with band energies (16 atoms, 3×3×3 k-mesh, bands at 3 k-points): 88 s on 16 vCPUs (Intel Xeon).", "Our DFT code, r²SCAN single point with independent-particle optics (16 atoms, 4×4×4 k-mesh, 153 bands, k·p interpolation between the k-points): 2.3 min on 4 vCPUs (Intel Xeon).", "Our DFT code, r²SCAN single point with independent-particle optics (16 atoms, 4×4×4 k-mesh, 1 k-point for the optics, 51 empty bands): 31 s on 4 vCPUs (Intel Xeon).", "Together these used 35 vCPU-minutes."]}}